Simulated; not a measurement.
{"formula": "BaSb2Se4", "space_group": "P2_1/c", "property": "band gap", "method": {"name": "HSE06, without phonons or spin–orbit coupling, but for the values that name the coupling", "program": "dft", "known_error": "In our tests on 150 semiconductors to which it gave 1 to 4 eV, HSE06 missed the measured gap by 0.3 eV on average, and was up to about 1 eV too narrow in ionic ones."}, "notes": ["HSE06's band edges were sought on its k-mesh, at points where the ground state's bands lie at or near their edges, and where its own levels pointed to a narrower gap. So a place that symmetry doesn't fix is usually taken from those bands, and is only rough.", "The change that spin–orbit coupling makes to the gap is from HSE06 made self-consistent with it.", "In our tests on 16 gaps under 4 eV, HSE06 with the coupling was 0.2 eV narrower than measured on average, and it can be 1 eV narrower in an ionic crystal.", "Coordinates of k are in the reciprocal axes of the conventional cell."], "values": {"band_gap_eV": 1.64, "gap_type": "indirect", "valence_top_at": "zone-boundary point k = (0, 0.5, 0.5)", "conduction_bottom_at": "near k = (0.48, 0, −0.45)", "least_direct_gap_eV": 1.87, "least_direct_gap_at": "near k = (0.48, 0, −0.45)", "band_gap_with_spin_orbit_eV": 1.57, "least_direct_gap_with_spin_orbit_eV": 1.81}, "structure": {"cell": {"a": 8.572, "b": 20.863, "c": 12.495, "beta": 132.21}, "sites": [["Ba", "4e", 0.1572, 0.1913, 0.1053], ["Ba", "4e", 0.3378, 0.7039, 0.8951], ["Sb", "4e", 0.0106, 0.5058, 0.3551], ["Sb", "4e", 0.1611, 0.6224, 0.1422], ["Sb", "4e", 0.3773, 0.1108, 0.882], ["Sb", "4e", 0.3956, 0.0347, 0.5936], ["Se", "4e", 0.0168, 0.0362, 0.6654], ["Se", "4e", 0.1906, 0.6454, 0.3595], ["Se", "4e", 0.2017, 0.2172, 0.8564], ["Se", "4e", 0.2321, 0.1553, 0.5717], ["Se", "4e", 0.2343, 0.5879, 0.6787], ["Se", "4e", 0.3174, 0.7301, 0.1461], ["Se", "4e", 0.3643, 0.0584, 0.0695], ["Se", "4e", 0.3978, 0.0758, 0.3967]], "relaxed_in": "r²SCAN+rVV10", "starting_structure": "a measured one from the Crystallography Open Database"}, "ground_state": {"method": "r²SCAN+rVV10", "program": "dft", "energy_above_hull_meV_per_atom": 0, "band_gap_eV": 1.3, "band_gap_with_spin_orbit_eV": 1.23, "magnetic_order": "none"}, "run_times": {"this_property": ["HSE06 single point with band energies, 2 runs (56 atoms, 4 k-points): 67 s (bands at 2 k-points) and 1.9 min (bands at 3 k-points) on 32 vCPUs (AMD EPYC).", "HSE06+SOC single point with band energies (56 atoms, 4 k-points, bands at 2 k-points): 12 min on 32 vCPUs (AMD EPYC).", "Together these used 8.1 vCPU-hours."]}}